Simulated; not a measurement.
{"material": "amorphous Al₃₅Si₂₈B₁₉Zr₁₈ oxynitride with 45% N", "family": "silicate glasses and oxynitrides", "design": {"base": "Al", "second": "Si", "second_percent": 28, "third": "Zr", "third_percent": 18, "fourth": "B", "fourth_percent": 19, "nitrogen": 45}, "nominal_atomic_percent": {"Al": 14.51, "B": 7.88, "N": 26.35, "O": 32.2, "Si": 11.61, "Zr": 7.46}, "method": "One cell of this glass, which learned potentials quenched from the melt and DFT then relaxed. One cell's values scatter about the glass's. Springs kept the hot anions from pairing. So fast a quench leaves more disorder than a real glass has, and the composition may really crystallise or unmix. VASP then calculated the cells in r²SCAN+rVV10 at one k-point, without spin. A cell counts as relaxed if no force is over 0.15 eV/Å. A learned potential proposes how the ions follow a strain or a field, and directions in which it slides are pinned. That can leave one cell's modulus a fifth too high. The moduli are Voigt's averages, an upper bound. Neighbours are counted within 1.32 times the cation's usual distance to its three nearest anions, and their means are over the cations. The mean bond length averages each kind of bond's median. The formation energy is from the elements' crystals and molecules, whose runs had their own cutoff and k-meshes, with no correction. The electrons' responses are plain r²SCAN's. The spectrum is of independent electrons on a finer mesh, with the empty bands raised by HSE06's shift. Tauc's line is fitted where α is 30,000 to 200,000 per cm, and no gap is given where it ends well below the cells' lowest transitions. The index is at 633 nm, from ε∞ in a finite field, with that spectrum's dispersion.", "check_against_measurements": {"summary": "Against measurements on dense films and bulk glasses of oxides and oxynitrides, this method's mean error, and its root-mean-square error in a change, were: density 1% low and 5% (45 cases); Young's modulus 18% low and 21% (29 cases); index 1% high and 3% (34 cases); dielectric constant κ 3% low and 37% (76 cases); Tauc gap 13% low and 23% (31 cases, and 1 with no value). Over amorphous materials of all sorts, they were 1% high and 2% for 50 bond lengths, and 1% high and 13% for 53 coordination numbers. No formation energy or thermal conductivity was compared.", "properties": {"density": {"bar": "met", "least_change_taken_as_resolved": "12%"}, "Young's modulus": {"bar": "missed, with an error in a change of 21% (23% among films), against a bar of 11% and 64% for predicting no change", "least_change_taken_as_resolved": "26%"}, "refractive index": {"bar": "missed, with an error in a change of 4.1% among films, against a bar of 3.5% and 19% for predicting no change", "least_change_taken_as_resolved": "7%"}, "dielectric constant κ": {"bar": "missed, with an error in a change of 37% (45% among films), against a bar of 15% and 90% for predicting no change", "least_change_taken_as_resolved": "45%"}, "Tauc gap": {"bar": "missed, with an error in a change of 23%, against a bar of 9% and 39% for predicting no change", "least_change_taken_as_resolved": "26%"}, "mean bond length": {"bar": "missed, with an error in a change of 2.7% among films, against a bar of 2% and 22% for predicting no change", "least_change_taken_as_resolved": "4%"}, "mean coordination number": {"bar": "missed, with an error in a change of 13% (15% among films), against a bar of 10% and 69% for predicting no change", "least_change_taken_as_resolved": "17%"}}}, "caution": "Some of these results are doubtful; see the notes after them.", "atoms_in_the_cell": {"Al": 14, "B": 8, "N": 26, "O": 32, "Si": 12, "Zr": 7}, "density_g_per_cm3": 3.332, "youngs_modulus_gpa": 130.55, "mean_coordination": 4.122, "mean_bond_length_angstrom": 1.811, "formation_energy_ev_per_atom": -2.18, "static_dielectric_constant": 9.445, "refractive_index": 1.932, "tauc_gap_ev": 4.072, "bulk_modulus_gpa": 101.786, "shear_modulus_gpa": 50.749, "electronic_dielectric_constant": 3.609, "hse06_gap_between_levels_at_gamma_ev": 3.808, "failures": [], "structure_from_the_learned_potential": {"cubic_cell_side_angstrom": 10.504, "positions_angstrom": {"Al": [[6.927, 1.396, 4.893], [8.812, 1.796, 0.925], [2.393, 10.294, 4.151], [10.052, 5.085, 7.956], [1.147, 8.158, 5.702], [3.653, 1.9, 6.161], [4.168, 8.601, 6.181], [8.699, 8.959, 5.233], [10.422, 8.051, 3.124], [2.713, 4.218, 7.985], [4.111, 4.998, 10.149], [9.812, 0.629, 6.236], [1.178, 2.433, 4.536], [1.698, 8.815, 1.177]], "B": [[6.902, 3.677, 1.78], [9.823, 1.305, 8.927], [4.091, 10.182, 2.025], [7.4, 4.383, 7.929], [3.239, 4.326, 4.992], [0.25, 0.405, 2.568], [4.284, 2.213, 8.978], [3.34, 6.35, 1.653]], "N": [[0.95, 9.669, 2.965], [3.523, 4.899, 1.402], [0.221, 4.282, 0.9], [9.958, 4.199, 3.732], [4.512, 4.653, 4.111], [2.26, 1.218, 5.291], [1.878, 4.291, 4.522], [3.614, 3.898, 6.345], [3.617, 9.256, 8.092], [8.829, 5.988, 2.158], [1.277, 9.141, 9.801], [10.095, 0.423, 7.997], [8.248, 3.311, 1.725], [4.72, 1.285, 9.926], [3.093, 10.054, 1.016], [0.527, 6.971, 4.475], [7.91, 8.276, 6.761], [6.914, 5.485, 7.044], [0.741, 1.711, 2.861], [9.914, 4.888, 6.111], [9.667, 2.194, 9.881], [0.961, 4.035, 8.499], [8.01, 0.229, 5.869], [1.813, 2.212, 10.448], [7.102, 7.655, 1.332], [5.722, 2.887, 1.568]], "O": [[3.52, 2.603, 2.787], [3.918, 10.093, 3.337], [8.534, 4.479, 8.64], [0.254, 7.69, 1.434], [1.233, 7.744, 7.406], [5.307, 8.567, 10.133], [10.345, 9.441, 5.759], [6.627, 3.252, 7.758], [10.087, 6.655, 8.961], [2.725, 7.204, 0.742], [5.566, 9.621, 5.847], [3.538, 1.67, 7.935], [5.53, 5.907, 10.308], [7.425, 7.126, 9.217], [7.626, 3.146, 5.054], [9.046, 8.884, 10.179], [5.379, 1.967, 5.561], [6.431, 10.121, 8.252], [6.413, 4.942, 2.195], [6.372, 6.771, 3.829], [3.889, 6.953, 2.771], [7.156, 0.583, 3.385], [10.066, 2.207, 5.483], [9.505, 0.353, 1.822], [5.514, 7.732, 7.705], [4.124, 3.583, 9.091], [5.427, 10.468, 1.599], [4.332, 6.981, 5.462], [8.734, 8.678, 3.502], [2.634, 8.97, 5.355], [3.147, 5.766, 8.841], [7.324, 0.911, 0.545]], "Si": [[4.506, 3.847, 2.459], [0.438, 5.29, 4.718], [9.495, 4.415, 2.102], [6.272, 7.294, 10.41], [9.205, 3.64, 5.162], [7.228, 6.368, 2.475], [6.919, 9.751, 6.736], [7.029, 7.054, 7.582], [0.54, 3.298, 9.963], [5.197, 9.125, 8.627], [4.764, 6.407, 4.046], [5.726, 1.364, 0.75]], "Zr": [[10.156, 8.839, 8.566], [2.519, 7.715, 8.964], [9.237, 6.974, 0.299], [5.792, 4.016, 6.067], [7.58, 9.838, 2.03], [2.675, 0.397, 9.759], [1.84, 3.048, 1.786]]}}, "structure_relaxed_by_dft": {"cubic_cell_side_angstrom": 10.489, "positions_angstrom": {"Al": [[6.913, 1.395, 4.9], [8.816, 1.777, 0.913], [2.403, 10.267, 4.154], [10.031, 5.091, 7.942], [1.16, 8.143, 5.706], [3.64, 1.882, 6.155], [4.182, 8.583, 6.193], [8.699, 8.949, 5.231], [10.412, 8.05, 3.122], [2.716, 4.196, 7.983], [4.118, 4.978, 10.139], [9.829, 0.635, 6.231], [1.172, 2.437, 4.529], [1.693, 8.812, 1.173]], "B": [[6.899, 3.646, 1.773], [9.838, 1.316, 8.895], [4.076, 10.156, 1.996], [7.38, 4.378, 7.947], [3.23, 4.316, 4.987], [0.255, 0.409, 2.567], [4.29, 2.191, 8.964], [3.336, 6.345, 1.664]], "N": [[0.965, 9.666, 2.964], [3.517, 4.897, 1.409], [0.22, 4.29, 0.881], [9.929, 4.214, 3.723], [4.502, 4.644, 4.11], [2.242, 1.21, 5.282], [1.869, 4.281, 4.507], [3.597, 3.886, 6.335], [3.593, 9.271, 8.077], [8.803, 5.974, 2.134], [1.281, 9.118, 9.79], [10.178, 0.433, 7.984], [8.243, 3.284, 1.723], [4.733, 1.236, 9.879], [3.086, 10.047, 0.979], [0.537, 6.966, 4.468], [7.907, 8.261, 6.756], [6.855, 5.476, 7.086], [0.708, 1.728, 2.855], [9.876, 4.898, 6.102], [9.65, 2.203, 9.849], [0.958, 4.041, 8.472], [8.019, 0.233, 5.875], [1.814, 2.226, 10.423], [7.071, 7.654, 1.343], [5.712, 2.868, 1.554]], "O": [[3.511, 2.6, 2.779], [3.903, 10.052, 3.31], [8.521, 4.493, 8.65], [0.248, 7.695, 1.432], [1.249, 7.71, 7.404], [5.259, 8.546, 10.117], [10.346, 9.428, 5.754], [6.639, 3.222, 7.747], [10.059, 6.654, 8.942], [2.718, 7.203, 0.758], [5.57, 9.615, 5.825], [3.505, 1.67, 7.926], [5.533, 5.89, 10.316], [7.396, 7.141, 9.212], [7.605, 3.142, 5.046], [9.04, 8.89, 10.154], [5.361, 1.95, 5.574], [6.43, 10.122, 8.245], [6.403, 4.911, 2.212], [6.372, 6.753, 3.837], [3.892, 6.945, 2.783], [7.157, 0.601, 3.386], [10.047, 2.214, 5.47], [9.498, 0.336, 1.802], [5.491, 7.76, 7.684], [4.128, 3.562, 9.095], [5.425, 10.437, 1.587], [4.324, 6.956, 5.477], [8.729, 8.664, 3.502], [2.648, 8.951, 5.361], [3.16, 5.747, 8.827], [7.323, 0.901, 0.53]], "Si": [[4.511, 3.844, 2.459], [0.433, 5.288, 4.709], [9.476, 4.407, 2.084], [6.248, 7.293, 10.407], [9.183, 3.645, 5.151], [7.207, 6.352, 2.469], [6.918, 9.741, 6.728], [7.0, 7.056, 7.578], [0.535, 3.309, 9.934], [5.171, 9.159, 8.629], [4.762, 6.391, 4.056], [5.725, 1.342, 0.731]], "Zr": [[10.146, 8.833, 8.541], [2.535, 7.698, 8.966], [9.222, 6.97, 0.293], [5.781, 4.009, 6.072], [7.567, 9.825, 2.035], [2.633, 0.393, 9.693], [1.83, 3.044, 1.774]]}}, "notes_on_the_results": {"known_limit": "Over the 6 cells of amorphous Al₃₅Si₂₈B₁₉Zr₁₈ oxynitride with 45% N, 4 of the 47 B atoms have only two neighbours. The learned potential's fast quench often leaves such atoms, so boron's coordination here, and the properties that depend on it, needn't be a real glass's."}, "run_times": ["melt and quench on the learned potential PET-MAD-S 1.6 (with VASP's single points, to correct its pressure), 6 runs (99 to 101 atoms): 5,174 to 5,869 s each on 4 vCPUs (AMD EPYC).", "r²SCAN+rVV10 relaxation in VASP, 6 runs (99 to 101 atoms): 263 to 433 s each on 16 vCPUs (AMD EPYC).", "r²SCAN response to a field in VASP, 4 runs (99 to 101 atoms): 1,044 to 1,193 s each on 16 vCPUs (AMD EPYC).", "r²SCAN+rVV10 force constants in VASP, 4 runs (99 to 101 atoms): 344 to 571 s each on 16 vCPUs (AMD EPYC, Intel Xeon).", "r²SCAN+rVV10 elastic constants in VASP, 6 runs (99 to 101 atoms): 516 to 1,030 s each on 16 vCPUs (AMD EPYC, Intel Xeon).", "HSE06 levels in VASP, 4 runs (99 to 101 atoms): 144 to 157 s each on 16 vCPUs (AMD EPYC).", "r²SCAN optical spectrum in VASP, 4 runs (99 to 101 atoms): 405 to 787 s each on 16 vCPUs (AMD EPYC, Intel Xeon)."]}